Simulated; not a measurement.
{"formula": "C12H8MnN10", "space_group": "P-1", "property": "magnetic ordering temperature, exchange couplings and magnons", "method": {"name": "r²SCAN+rVV10 fit to collinear orders' energies, with a classical Monte Carlo", "program": "The DFT code and UppASD 6.0.2", "known_error": "On insulators in our tests, it came within a quarter of the measured ordering temperature for 8 of 17, and was mostly too high."}, "notes": ["The couplings are from the energies of collinear orders, with the relaxed crystal held. 14 runs were made, in cells of up to 62 atoms. The k-meshes have 16 to 18 points.", "The Curie–Weiss temperature is much rougher than an ordering temperature, and can have the wrong sign where couplings compete.", "A coupling's neighbours are the number of such pairs that an atom of its first site has, on average.", "With the same couplings, quantum spins S would have mean-field and Curie–Weiss temperatures (S + 1)/S times as large as these classical ones.", "For Cr, Mn, Fe and Ni, r²SCAN's couplings are about 1.2 to 2.2 times too strong (judging by Alaei et al., arXiv:2504.15764). Classical spins order too low, which partly hides that in the temperature.", "The remaining notes are on the crystal's structure and ground state.", "Without a U, the gap in r²SCAN+rVV10 of a compound with moments on an open d shell can be several times too narrow.", "r²SCAN+rVV10 can choose the wrong magnetic order, or give one to a crystal that really has none."], "caution": "Some of these results are doubtful; see the notes after them.", "structure": {"cell": {"a": 6.256, "b": 7.236, "c": 8.351, "alpha": 86.47, "beta": 68.04, "gamma": 88.79}, "sites": [["Mn", "1a", 0, 0, 0], ["C", "2i", 0.0839, 0.7362, 0.5376], ["C", "2i", 0.1158, 0.2818, 0.4974], ["C", "2i", 0.2373, 0.8937, 0.2628], ["C", "2i", 0.2685, 0.826, 0.4123], ["C", "2i", 0.3015, 0.3707, 0.9254], ["C", "2i", 0.3462, 0.6806, 0.85], ["N", "2i", 0.0406, 0.8742, 0.2389], ["N", "2i", 0.1377, 0.2152, 0.642], ["N", "2i", 0.2169, 0.2329, 1.0017], ["N", "2i", 0.3022, 0.8391, 0.8501], ["N", "2i", 0.415, 0.5115, 0.8333], ["H", "2i", 0.0892, 0.6818, 0.6597], ["H", "2i", 0.2656, 0.3543, 0.4057], ["H", "2i", 0.3725, 0.9685, 0.1591], ["H", "2i", 0.4329, 0.8446, 0.4252]], "relaxed_in": "r²SCAN+rVV10", "starting_structure": "a measured one from the Crystallography Open Database"}, "values": {"neel_temperature_K": null, "mean_field_temperature_K": 12, "curie_weiss_temperature_K": -12, "model_keeps_the_order": true, "magnon_bandwidth_meV": 1.2, "fastest_magnon_speed_km_per_s": 1.4, "mean_spins_with_what_they_induce_μB": {"Mn": 5.0}, "chief_couplings": [{"pair": "Mn–Mn", "distance_Å": 7.24, "neighbours": 2, "spins": "opposed", "J_meV": -1.56}]}, "ground_state": {"method": "r²SCAN+rVV10", "program": "dft", "energy_above_hull_meV_per_atom": 323, "magnetic_order": "antiferromagnetic"}, "notes_on_the_results": {"notes": ["They are fitted to E = −Σ J e·e over pairs of unit vectors, so a positive J favours parallel spins. There are 4 couplings, out to 8.4 Å, which take in those of longer bonds. Of the couplings, 3 are too small to tell from none, and taken as none. The fit misses the energies by 0.06 meV per spin, where those energies span 3.2 meV per spin. So large a misfit could hide weak couplings that matter, so the results are rough.", "All of one atom's couplings add up to: Mn +3.11 meV. In such a sum each counts as positive where it favours this order. In the model, parallel spins lie 3.1 meV per spin above this order, with the structure held.", "In the model this order is stable against every small turn, so no spiral, canting or other order lies lower.", "In a classical Monte Carlo (UppASD) it orders at 0.40 K, against 12 K in mean field. Its couplings of over a twentieth of the strongest join the spins only into chains. The Monte Carlo's figure then rests on what little holds the order together, and on the shape of the sample that was simulated, so it isn't given as a value. Whether and where the real crystal orders would also depend on quantum fluctuations and on the anisotropy, which is left out.", "The magnons are from linear spin-wave theory without anisotropy. The long waves' speed in the slowest direction couldn't be settled.", "The remaining notes are on the crystal's structure and ground state.", "The crystal's relaxation moved far from the starting structure.", "Its volume ends 10% smaller and its cell's c ends 8% shorter than in the measured structure from which it began. The calculation leaves out thermal and zero-point expansion."]}, "run_times": {"this_property": ["r²SCAN+rVV10 single point, 14 runs (62 atoms, spin-polarised): from 12 s (18 k-points) to 22 s (16 k-points) on 16 vCPUs (AMD EPYC), summing to 3.9 min.", "UppASD, classical Heisenberg Monte Carlo temperature scan with the model's ground state and spin waves (2 spins and 2 couplings per cell, supercells of some thousands of spins): 22 s on 16 vCPUs (AMD EPYC).", "Together these used 68 vCPU-minutes."]}}